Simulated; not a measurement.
{"formula": "Sr8PdZn2", "space_group": "C2/m", "property": "relaxed structure and formation energy", "method": {"name": "r²SCAN+rVV10", "program": "dft", "known_error": "On crystals of molecules or chains in our tests, it missed measured formation enthalpies by 0.07 eV per atom and volumes by 3% on average. Its competing phases and elements may have used any of our builds. Put on one zero, their energies agreed within 0.13 meV per atom in nine of ten, but about one magnetic run in fifty ended in another state."}, "notes": ["A learned potential took the relaxation's first steps, and DFT finished it. No distortion of lower symmetry was looked for, except any that an order of spins or orbitals brings, so the crystal may be unstable against one.", "In our tests the cohesive energies of 22 transition metals missed by 0.4 eV per atom on average, and a compound carries its elements' errors in proportion.", "The states at the Fermi level are averaged over about 0.1 eV.", "A label such as Sr1 counts that element's sites, in the structure's order."], "caution": "Some of these results are doubtful; see the notes after them.", "structure": {"cell": {"a": 14.706, "b": 8.101, "c": 8.121, "beta": 91.39}, "sites": [["Sr", "4i", 0.1999, 0, 0.1165], ["Sr", "4i", 0.2947, 0, 0.6038], ["Sr", "8j", 0.0435, 0.2515, 0.7513], ["Pd", "2a", 0, 0, 0], ["Zn", "4i", 0.0874, 0, 0.4557]], "relaxed_in": "r²SCAN+rVV10", "before_relaxation": {"source": "a calculated one from the Alexandria database", "space_group": "C2/m", "cell": {"a": 14.838, "b": 8.129, "c": 8.167, "beta": 92.63}, "sites": [["Sr", "4i", 0.199, 0, 0.1173], ["Sr", "4i", 0.2956, 0, 0.6145], ["Sr", "8j", 0.0452, 0.2518, 0.7516], ["Pd", "2a", 0, 0, 0], ["Zn", "4i", 0.0889, 0, 0.4543]]}}, "values": {"formation_energy_eV_per_atom": -0.125, "cohesive_energy_eV_per_atom": 2.25, "band_gap_eV": 0.0, "states_at_fermi_level_per_eV_per_atom": 0.77, "unenhanced_sommerfeld_coefficient_mJ_per_K2_per_mol_of_atoms": 1.81, "density_g_per_cm3": 3.22, "volume_Å3_per_atom": 43.96, "magnetic_order": "antiferromagnetic", "kind_of_order_is_decided_in_this_method": true, "net_moment_μB_per_formula_unit": 0.0, "dimensions_of_bonding": 1, "is_polar": false, "nearest_neighbours_Å": {"Zn–Zn": 2.68, "Sr–Pd": 2.95, "Sr–Zn": 3.23}, "neighbours": {"Sr1": "1 Pd at 3.07 Å, 1 Zn at 3.25 Å (Pd–Sr–Zn 76°) and 8 Sr at 4.16 to 4.42 Å", "Sr2": "1 Zn at 3.25 Å and 8 Sr at 4.16 to 4.42 Å", "Sr3": "1 Pd at 2.95 Å and 2 Zn at 3.23 and 3.24 Å", "Pd": "6 Sr (4 at 2.95 and 2 at 3.07 Å) [octahedron]", "Zn": "1 Zn at 2.68 Å and 6 Sr (2 at 3.23, 2 at 3.24 and 2 at 3.25 Å)"}, "shortest_distances_of_other_pairs_Å": {"Pd–Zn": 3.89}, "energy_above_hull_meV_per_atom": null}, "notes_on_the_results": {"notes": ["The energy above the hull has no value, since the competing phases weren't searched for spins that no one atom holds, which could lower them too. Nor were the elements, so the formation energy may be too low. The crystal's state without spin lies at least 84 meV per atom above the hull, by our list of measured and predicted phases in the same method, and perhaps much more.", "The strongest bonds, judged by their lengths, form chains, and the shortest contact between those is Sr–Sr at 4.03 Å.", "The formation energy is relative to fcc Sr (ferromagnetic in r²SCAN+rVV10, unlike the real metal; the moments lower that metal by about 8 meV per Sr atom), fcc Pd (ferromagnetic in r²SCAN+rVV10, unlike the real metal; the moments lower that metal by about 10 meV per Pd atom) and hcp Zn.", "The spin density's absolute value adds up to 3.40 μB per formula unit, and the moments within atomic spheres, without their signs, to 0.27. Before it's relaxed, this state lies 10.4 meV per atom below the one without spin. Another pattern of the spins is too close in energy to rank, so the pattern is in doubt, and with it the bands near the Fermi level. DFT often gives a metal weak moments that the real one lacks, so this one's may not be real.", "The Sr–Sr contact of 4.03 Å isn't counted as a bond, but is at most 5% longer than the bonds in Sr metal, so the crystal's bonding may well be three-dimensional after all."]}, "run_times": {"relaxation_and_ground_state": ["The learned potential PET-MAD, first guess at the structure, which DFT may not use (11 atoms): 9 s on 4 vCPUs (Intel Xeon).", "r²SCAN+rVV10 single point (11 atoms, 3×3×3 k-mesh, spin-polarised): 65 s on 4 vCPUs (AMD EPYC).", "r²SCAN+rVV10 single point, 2 runs (11 atoms, 72 k-points, light settings): 7 s and 25 s (spin-polarised) on 16 vCPUs (AMD EPYC).", "r²SCAN+rVV10 relaxation, 2 runs (11 atoms): 23 s (200 k-points, 4 steps) and 27 s (90 k-points, 8 steps) on 16 vCPUs (AMD EPYC).", "r²SCAN+rVV10 single point, 19 runs: from 37 s (11 atoms, 48 k-points, light settings) to 9.1 min (11 atoms, 200 k-points, spin-polarised) on 4 vCPUs (Intel Xeon), summing to 71 min.", "r²SCAN+rVV10 single point, 2 runs (22 atoms, 108 k-points, spin-polarised): 3.0 to 8.4 min each on 16 vCPUs (Intel Xeon).", "r²SCAN+rVV10 relaxation, 2 runs (22 atoms, spin-polarised): 4.5 min (108 k-points, 2 steps) and 9.3 min (50 k-points, 6 steps) on 16 vCPUs (Intel Xeon).", "r²SCAN+rVV10 single point with band energies (22 atoms, 108 k-points, bands at 104 k-points, spin-polarised): 6.0 min on 16 vCPUs (Intel Xeon).", "Together these used 13 vCPU-hours."]}}